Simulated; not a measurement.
{"formula": "MnNi5Se", "space_group": "P4/mmm", "property": "magnetocrystalline anisotropy and orbital moments", "method": {"name": "r²SCAN with spin–orbit coupling, in the projected form, by second variation, summed by tetrahedra", "program": "dft", "known_error": "On 20 ferromagnetic metals in our tests, given their measured structures and orders, it had the measured easy direction for 16 and the anisotropy constant within a factor of two for 10, but another order can reverse its sign. r²SCAN has no unique form for spins that can tilt. On 60 random magnets with small cells, in the DFT code but with smearing, older PAW data and coarser k-meshes, the spin–orbit part in its multicollinear form, which we trust less, differed from the projected form's by a median of 21%, and had the other sign for 6. In the projected form, second variation came within 10% of self-consistent runs for 56 of the 58 of those that had both."}, "notes": ["The anisotropy is for 0 K, and includes the dipolar energy. We haven't tested the orbital moments against measurements.", "The remaining notes are on the crystal's structure and ground state.", "r²SCAN can give a metal moments that are too large, or that the real one lacks, and can choose the wrong order."], "structure": {"cell": {"a": 3.582, "c": 6.731}, "sites": [["Mn", "1a", 0, 0, 0], ["Ni", "1c", 0.5, 0.5, 0], ["Ni", "4i", 0, 0.5, 0.2636], ["Se", "1d", 0.5, 0.5, 0.5]], "relaxed_in": "r²SCAN", "starting_structure": "a calculated one from the Alexandria database"}, "values": {"anisotropy_constant_MJ_per_m3": -0.68, "anisotropy_energy_meV_per_magnetic_atom": -0.061, "easy_plane_at_right_angles_to": "c", "direction_is_clear_of_the_k_point_error": true, "orbital_moments_μB": {"spins along c": {"Mn": 0.013, "Ni1": 0.032, "Ni2": 0.027}, "spins along a": {"Mn": 0.013, "Ni1": 0.03, "Ni2": 0.028}}}, "ground_state": {"method": "r²SCAN", "program": "dft", "energy_above_hull_meV_per_atom": 147, "magnetic_order": "antiferromagnetic"}, "notes_on_the_results": {"notes": ["In the calculated order, spins are parallel out to 2.53 Å, and opposed in all of the Ni2–Ni2 pairs at 3.18 Å and in none at 3.55 Å. An element's sites are numbered as they come in the structure. The real crystal's pattern can be another.", "Spin–orbit coupling is added to the collinear state by second variation. In r²SCAN the spin moments within atomic spheres are Mn ±3.71, Ni1 ±0.60, Ni2 ±0.53 μB. The magnetic atoms are taken to be those of Mn, Ni1 and Ni2.", "The spins lie in the plane at right angles to c. Along c they cost 0.061 meV per magnetic atom more, so K = −0.68 MJ/m³, to within about 0.03 from the k-points and how they are summed.", "In meV per magnetic atom, the energy along a less that along c is made of −0.0291 from spin–orbit coupling in second variation with smearing, +0.0052 from removing the smearing and −0.0369 from the dipolar fields between the atoms (without a sample's shape). Half the change in each element's spin–orbit energy is Mn +0.0037, Ni −0.0262, Se −0.0076. That splits what two elements cause together equally between them, and would add up to the first part if second order were exact.", "Orbital moments are means over a site's atoms, projected on orthogonalised (Löwdin) atomic orbitals, in second variation, and positive where parallel to the atom's spin.", "The dipolar part is summed over the spin density of the run without spin–orbit coupling. It leaves out each atom's field on itself, taking an atom to be all the points that lie nearest to it.", "In its projected form, r²SCAN sees the spin density only along the direction that is being tested, so a tilt of the spins away from that direction has no exchange field.", "The finest k-mesh has 2,904 points. The directions' energies are summed on it by tetrahedra, which have no smearing but converge more slowly with the k-mesh. The density, the spin and orbital moments and the elements' shares have a Gaussian smearing of 0.1 eV. The PAW data and the cutoff, of 528 eV, are the defaults of the DFT code."]}, "run_times": {"this_property": ["r²SCAN single point (14 atoms, 363 k-points, spin-polarised): 27 s on 8 vCPUs (Intel Xeon).", "NumPy and SciPy, dipolar sum over the spin density: 6 s on 8 vCPUs (Intel Xeon).", "r²SCAN single point with force-theorem magnetic anisotropy, continued from the converged state (14 atoms, 363 k-points, 2,904-point k-mesh for the non-self-consistent bands, spin-polarised): 7.5 min on 8 vCPUs (Intel Xeon).", "Together these used 65 vCPU-minutes."]}}